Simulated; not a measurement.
{"formula": "FrLiCdTe2", "space_group": "I-4m2", "property": "refractive index and optical absorption", "method": {"name": "r²SCAN+rVV10 by independent particles, moved to HSE06's gap, without excitons, local fields, phonons or spin–orbit coupling", "program": "dft", "known_error": "In our tests on 54 crystals with direct gaps over 1.2 eV, it missed the refractive index measured below the gap by 3% on average, while Abbe numbers were about a quarter too high, and absorption near the edge was often only half the measured."}, "notes": ["The onsets share the error of HSE06's gap. In our tests on 150 semiconductors to which it gave 1 to 4 eV, HSE06 missed the measured gap by 0.3 eV on average, and was up to about 1 eV too narrow in ionic ones.", "The remaining notes are on the crystal's structure and ground state.", "Nearly all the compounds of Fr from which the hull is built are copies of like elements' compounds, so a missing competing phase is likelier than usual.", "The gap in r²SCAN+rVV10 is typically 20 to 30% too narrow, by our tests.", "With spin–orbit coupling a gap in r²SCAN+rVV10 is usually too narrow, so it needn't be nearer the real one than the gap without."], "caution": "Some of these results are doubtful; see the notes after them.", "values": {"refractive_index_at_long_wavelengths": 2.39, "electronic_permittivity": 5.71, "refractive_index_at_589_nm": 2.62, "refractive_index_at_589_nm_by_polarisation": {"across c": 2.63, "along c": 2.6}, "birefringence_at_long_wavelengths": 0.027, "birefringence_at_589_nm": 0.032, "abbe_number": null, "onset_of_direct_absorption_at_1_per_μm_eV": 2.3, "onset_above_band_gap_eV": 0.04, "onset_of_direct_absorption_at_10_per_μm_eV": 3.17, "direct_absorption_at_589_nm_per_μm": 0, "efficiency_of_an_ideal_solar_cell_0.5_μm_thick_by_direct_absorption_percent": 15.8}, "structure": {"cell": {"a": 4.649, "c": 15.787}, "sites": [["Fr", "2a", 0, 0, 0], ["Li", "2c", 0, 0.5, 0.25], ["Cd", "2d", 0, 0.5, 0.75], ["Te", "4e", 0, 0, 0.3551]], "relaxed_in": "r²SCAN+rVV10", "starting_structure": "a guess, made by putting other elements into another crystal's structure, with its cell estimated from like compounds, by learned potentials and a fit to DFT's volumes"}, "ground_state": {"method": "r²SCAN+rVV10", "program": "dft", "energy_above_hull_meV_per_atom": 0, "magnetic_order": "none"}, "notes_on_the_results": {"notes": ["Every transition is moved up by 0.33 eV, which makes the least direct gap 2.26 eV, as in HSE06. That is also its band gap.", "The transition across r²SCAN+rVV10's least direct gap, at Γ, is allowed: its Kane energy 2|p|²/m is 7.81 eV, as a mean over polarisations (7.2 across c and 9.0 along c). That is summed over the 3 transitions within about 0.03 eV of the lowest.", "The polarisations' onsets lie close together: their spread, from where one reaches 1 per μm to where all do, is 0.02 eV.", "Up to 9 eV, the mean ε₂, smoothed by 0.1 eV, has a peak of 9.7 at 5.8 eV.", "The mean index rises by 0.2072 from 656 to 486 nm, for an Abbe number of 7.8, which doesn't count, since the crystal absorbs at or near those wavelengths.", "Sunlight (AM1.5G) offers 9.6 mA/cm² above the band gap of 2.26 eV, of which a film 500 nm thick on a mirror, with no reflection at its front, absorbs 8.8. With only the radiative loss of a perfect absorber with that gap, a film's efficiency would be 15.8%.", "Spin–orbit coupling, which is left out, narrows the least direct gap by 0.32 eV, and may move the onsets by as much. The absorption at 589 nm could then be much stronger. A solar cell's efficiency could be far from this one."]}, "run_times": {"this_property": ["HSE06 single point with band energies (5 atoms, 75 k-points, bands at 2 k-points): 19 s on 16 vCPUs (Intel Xeon).", "r²SCAN+rVV10 single point with independent-particle optics, 2 runs (5 atoms, 100 k-points): 27 s (1 k-point for the optics, 11 empty bands) and 90 s (30 empty bands, k·p interpolation between the k-points) on 4 vCPUs (Intel Xeon).", "Together these used 13 vCPU-minutes."]}}